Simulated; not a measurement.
{"formula": "CaScMo2O8", "space_group": "I-4", "property": "refractive index and optical absorption", "method": {"name": "r²SCAN+U by independent particles, moved to HSE06's gap, without excitons, local fields, phonons or spin–orbit coupling", "program": "dft", "known_error": "We have no test on magnets, and in our tests on 54 other crystals with direct gaps over 1.2 eV, it missed the refractive index measured below the gap by 3% on average."}, "notes": ["In a magnet one shift for all transitions is crude, and those within an ion's own shell, which colour many such crystals, are missing.", "The onsets share the error of HSE06's gap. In our one test on a magnet of a 4d or 5d metal HSE06's gap was about 2 eV wider than the measured one, and in 44 magnetic insulators of 3d metals it missed by 0.7 eV on average.", "The remaining notes are on the crystal's structure and ground state.", "The gap in r²SCAN+U may be too narrow, but a U on Mo or W can also open a gap in a crystal that is really a metal.", "r²SCAN+U can choose the wrong magnetic order, or give one to a crystal that really has none.", "A U can give moments to a compound with one d electron that really has none, as it does the metal SrVO₃, and VO₂, whose ions really pair."], "caution": "Some of these results are doubtful; see the notes after them.", "structure": {"cell": {"a": 5.067, "c": 11.047}, "sites": [["Ca", "2a", 0, 0, 0], ["Sc", "2c", 0, 0.5, 0.25], ["Mo", "2b", 0, 0, 0.5], ["Mo", "2d", 0, 0.5, 0.75], ["O", "8g", 0.1648, 0.2445, 0.4123], ["O", "8g", 0.1895, 0.761, 0.8288]], "relaxed_in": "r²SCAN+U (U = 2.7 eV on Mo)", "starting_structure": "a calculated one from the Alexandria database"}, "values": {"refractive_index_at_long_wavelengths": 2.31, "electronic_permittivity": 5.32, "refractive_index_at_589_nm": 2.13, "refractive_index_at_589_nm_by_polarisation": {"across c": 2.23, "along c": 1.93}, "birefringence_at_long_wavelengths": 0.1, "birefringence_at_589_nm": 0.327, "abbe_number": null, "onset_of_direct_absorption_at_1_per_μm_eV": 1.87, "onset_above_band_gap_eV": 0.06, "onset_of_direct_absorption_at_10_per_μm_eV": 2.0, "direct_absorption_at_589_nm_per_μm": 5.5, "efficiency_of_an_ideal_solar_cell_0.5_μm_thick_by_direct_absorption_percent": 15.4}, "ground_state": {"method": "r²SCAN+U", "program": "dft", "energy_above_hull_meV_per_atom": 64, "magnetic_order": "antiferromagnetic"}, "notes_on_the_results": {"notes": ["Every transition is moved up by 0.33 eV, which makes the least direct gap 1.84 eV, as in HSE06. The band gap in HSE06 is 1.81 eV, and without phonons nothing is absorbed between the two.", "The transition across r²SCAN+U's least direct gap is weak: its Kane energy 2|p|²/m is 0.01 eV, as a mean over polarisations (0.02 across c and 0.00 along c). No transition at that point up to 3.0 eV higher has a mean Kane energy of 1 eV.", "The polarisations' onsets lie close together: their spread, from where one reaches 1 per μm to where all do, is 0.07 eV.", "Up to 9 eV, the mean ε₂, smoothed by 0.1 eV, has peaks of 1.7 at 2.0 eV, 5.9 at 5.7 eV and 6.9 at 8.3 eV.", "Light of 589 nm lies above the direct gap, so the index there is the real part of a complex one, which we haven't tested and which can change fast with the wavelength. The mean index doesn't rise from 656 nm to 486, where it is 2.66 and 2.35, so it has no Abbe number.", "Sunlight (AM1.5G) offers 19.4 mA/cm² above the band gap of 1.81 eV, of which a film 500 nm thick on a mirror, with no reflection at its front, absorbs 11.2. With only the radiative loss of a perfect absorber with that gap, a film's efficiency would be 15.4%.", "The order of its spins splits polarisations that the given structure makes alike, so the spread of the onsets is unsure, and the birefringence may owe something to that order.", "HSE06 can hold up moments and open a false gap in a compound of a 4d or 5d metal that is really a metal, as many ruthenates and molybdates are."]}, "run_times": {"this_property": ["HSE06 single point with band energies, 2 runs (24 atoms, 30 k-points, bands at 10 k-points, spin-polarised): 1.7 to 2.1 min each on 16 vCPUs (AMD EPYC).", "PBEsol+U single point, 2 runs (24 atoms, 12 k-points, spin-polarised): 15 to 17 s each on 4 vCPUs (AMD EPYC).", "PBEsol+U search for the lowest filling of the orbitals (24 atoms, 12 k-points, spin-polarised, light settings): 72 s on 4 vCPUs (AMD EPYC).", "r²SCAN+U single point with independent-particle optics (24 atoms, 128 k-points, 64-point k-mesh for the optics, 202 bands, k·p interpolation between the k-points, spin-polarised): 3.1 min on 16 vCPUs (AMD EPYC).", "r²SCAN+U single point with independent-particle optics (24 atoms, 128 k-points, 1 k-point for the optics, 73 empty bands, spin-polarised): 66 s on 16 vCPUs (AMD EPYC).", "Together these used 2.2 vCPU-hours."]}}